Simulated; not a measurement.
{"material": "amorphous Ge₂₉Sb₁₉Se₂₉Te₂₃", "family": "selector and phase-change alloys", "design": {"base": "Te", "second": "Ge", "second_percent": 29, "third": "Se", "third_percent": 29, "fourth": "Sb", "fourth_percent": 19}, "nominal_atomic_percent": {"Ge": 29.0, "Sb": 19.0, "Se": 29.0, "Te": 23.0}, "method": "One cell of this glass, which learned potentials quenched from the melt and DFT then relaxed. One cell's values scatter about the glass's. The melts were cooled under a load, which was chosen to bring six trial glasses near their measured densities. So fast a quench leaves more disorder than a real glass has, and the composition may really crystallise or unmix. VASP then calculated the cells in r²SCAN+rVV10 at one k-point, without spin. A cell counts as relaxed if no force is over 0.15 eV/Å. A learned potential proposes how the ions follow a strain or a field, and directions in which it slides are pinned. That can leave one cell's modulus a fifth too high. The moduli are Voigt's averages, an upper bound. Neighbours are counted within 0.4 Å of the sum of their covalent radii but not across four-membered rings, and their means are over the atoms. The mean bond length averages each kind of bond's median. The formation energy is from the elements' crystals and molecules, whose runs had their own cutoff and k-meshes, with no correction. The electrons' responses are plain r²SCAN's. The spectrum is of independent electrons on a finer mesh, with the empty bands raised by HSE06's shift. Tauc's line is fitted where α is 100,000 to 400,000 per cm. The index is at 1550 nm, from that spectrum alone. The index leaves out the defects' absorption, below the Tauc gap or under 0.25 eV in r²SCAN. A nearly gapless cell's index can be a fifth from the others'.", "check_against_measurements": {"summary": "Against measurements on chalcogenide films and glasses, this method's mean error, and its root-mean-square error in a change, were: density 3% low and 4% (32 cases, and 1 with no value); Young's modulus 14% low and 20% (32 cases); index 7% high and 11% (18 cases); dielectric constant κ 4% high and 24% (8 cases, and 2 with no value); Tauc gap 22% low and 29% (27 cases). Over amorphous materials of all sorts, they were 1% high and 2% for 50 bond lengths, and 1% high and 13% for 53 coordination numbers. Between like materials the Tauc gap did no better than predicting no change. There were too few cases to judge dielectric constant κ. No formation energy or thermal conductivity was compared.", "properties": {"density": {"bar": "met", "least_change_taken_as_resolved": "10%"}, "Young's modulus": {"bar": "missed, with an error in a change of 20%, against a bar of 13% and 44% for predicting no change", "least_change_taken_as_resolved": "22%"}, "refractive index": {"bar": "missed, with an error in a change of 11%, against a bar of 3.5% and 22% for predicting no change", "least_change_taken_as_resolved": "13%"}, "mean bond length": {"bar": "missed, with an error in a change of 2.7% among films, against a bar of 2% and 22% for predicting no change", "least_change_taken_as_resolved": "4%"}, "mean coordination number": {"bar": "missed, with an error in a change of 13% (15% among films), against a bar of 10% and 69% for predicting no change", "least_change_taken_as_resolved": "17%"}}, "failed": {"Tauc gap, between like materials": "an error in a change of 29%, against a bar of 9% and 24% for predicting no change"}}, "atoms_in_the_cell": {"Ge": 30, "Sb": 20, "Se": 30, "Te": 24}, "density_g_per_cm3": 5.235, "youngs_modulus_gpa": 21.865, "mean_coordination": 2.827, "mean_bond_length_angstrom": 2.628, "formation_energy_ev_per_atom": -0.062, "bulk_modulus_gpa": 19.216, "shear_modulus_gpa": 8.343, "failures": [], "structure_from_the_learned_potential": {"cubic_cell_side_angstrom": 14.578, "positions_angstrom": {"Ge": [[11.791, 4.154, 0.797], [0.316, 10.093, 10.152], [14.131, 14.437, 9.487], [6.277, 14.313, 12.92], [3.966, 8.403, 4.192], [12.129, 0.8, 6.741], [1.236, 8.589, 5.776], [5.5, 13.83, 10.516], [13.682, 11.208, 0.052], [2.089, 8.901, 13.022], [7.401, 7.696, 3.118], [7.216, 1.295, 3.145], [10.01, 9.953, 4.145], [12.842, 3.588, 8.862], [10.272, 1.158, 9.031], [8.883, 7.295, 12.162], [8.896, 1.129, 1.26], [0.847, 6.663, 7.225], [9.426, 4.134, 11.218], [0.731, 4.353, 1.097], [7.02, 11.242, 12.572], [12.653, 2.353, 13.688], [14.228, 10.49, 5.719], [7.103, 10.147, 3.085], [5.076, 2.744, 0.818], [8.522, 10.862, 9.494], [10.351, 10.341, 6.636], [13.006, 12.337, 8.283], [2.516, 1.76, 2.971], [8.802, 9.593, 13.143]], "Sb": [[8.383, 5.453, 9.119], [6.446, 4.581, 7.177], [4.904, 2.501, 8.406], [11.304, 7.601, 10.964], [7.467, 13.052, 5.478], [14.303, 3.393, 5.01], [5.894, 11.072, 10.15], [3.382, 5.61, 10.761], [6.905, 0.497, 8.672], [13.215, 11.988, 2.616], [4.571, 7.012, 0.826], [2.482, 12.732, 12.446], [1.131, 14.194, 5.38], [4.439, 6.447, 8.151], [12.351, 12.913, 13.067], [13.599, 7.538, 0.849], [9.89, 3.802, 4.809], [8.14, 12.201, 1.644], [10.554, 7.166, 8.22], [2.861, 2.13, 11.91]], "Se": [[0.439, 2.374, 14.472], [10.144, 10.425, 11.238], [0.348, 0.76, 3.117], [2.413, 4.147, 2.777], [3.537, 0.917, 0.97], [5.578, 6.663, 4.334], [1.557, 3.746, 10.398], [0.038, 13.779, 11.908], [1.784, 7.601, 3.65], [13.233, 9.189, 13.429], [11.45, 6.397, 14.55], [4.502, 8.402, 13.228], [14.457, 1.749, 7.118], [12.415, 1.337, 10.382], [8.51, 5.132, 13.165], [7.166, 6.975, 0.861], [13.406, 4.852, 2.515], [2.69, 10.494, 11.05], [7.013, 1.808, 14.203], [1.019, 6.226, 14.235], [8.398, 13.26, 12.515], [12.782, 13.109, 5.932], [4.332, 4.524, 14.059], [10.48, 3.434, 7.923], [5.776, 3.247, 3.01], [8.97, 1.864, 11.168], [12.386, 9.771, 7.805], [6.934, 10.497, 5.418], [3.398, 1.105, 5.037], [8.677, 8.988, 7.873]], "Te": [[12.125, 0.101, 0.602], [9.364, 3.807, 1.894], [3.523, 9.657, 6.399], [11.934, 1.886, 4.26], [10.159, 10.26, 0.634], [0.753, 7.339, 9.789], [6.83, 7.426, 10.528], [1.746, 11.123, 0.176], [8.141, 1.665, 5.567], [1.304, 11.673, 3.733], [10.005, 12.901, 3.617], [9.579, 7.111, 4.324], [5.803, 13.659, 3.229], [5.203, 13.28, 7.287], [2.979, 0.04, 9.899], [12.603, 9.417, 3.641], [4.593, 10.007, 2.263], [5.343, 3.382, 11.048], [9.71, 12.59, 7.901], [2.627, 4.854, 6.685], [1.047, 11.591, 8.015], [5.242, 12.219, 14.235], [11.972, 4.792, 11.265], [13.13, 5.629, 6.438]]}}, "structure_relaxed_by_dft": {"cubic_cell_side_angstrom": 14.716, "positions_angstrom": {"Ge": [[11.813, 4.357, 0.86], [0.323, 10.234, 10.248], [14.482, 14.561, 9.695], [5.772, 14.445, 13.203], [4.015, 8.464, 4.289], [12.167, 0.839, 6.793], [1.153, 8.681, 5.795], [5.856, 13.621, 10.717], [13.898, 11.356, 0.155], [2.19, 9.099, 13.256], [7.442, 7.771, 3.246], [7.309, 1.467, 3.242], [10.036, 10.066, 4.017], [13.226, 3.757, 8.848], [10.945, 1.132, 9.615], [9.07, 7.359, 12.329], [8.985, 1.416, 1.366], [0.887, 6.686, 7.195], [9.654, 4.157, 11.453], [0.659, 4.38, 1.07], [6.921, 11.156, 12.521], [12.534, 2.428, 13.841], [14.172, 10.546, 5.825], [7.198, 10.252, 3.062], [5.27, 2.895, 0.86], [8.571, 10.769, 9.394], [10.424, 10.333, 6.542], [13.203, 12.681, 8.383], [2.556, 1.801, 2.864], [8.904, 9.755, 13.073]], "Sb": [[8.632, 5.399, 9.269], [6.542, 4.508, 7.462], [4.951, 2.409, 8.576], [11.528, 7.637, 11.175], [7.484, 13.216, 5.546], [14.466, 3.336, 5.029], [5.96, 10.986, 9.994], [3.207, 5.818, 10.863], [6.912, 0.323, 8.737], [13.401, 12.13, 2.722], [4.632, 7.034, 0.878], [2.384, 12.862, 12.253], [1.205, 14.306, 5.322], [4.527, 6.446, 8.304], [12.089, 12.772, 13.492], [13.804, 7.622, 0.941], [10.11, 3.887, 4.901], [8.052, 12.511, 1.652], [10.885, 7.238, 8.379], [2.629, 2.149, 11.873]], "Se": [[0.208, 2.41, 14.592], [10.205, 10.538, 11.15], [0.402, 0.742, 3.06], [2.38, 4.189, 2.714], [3.637, 1.092, 0.84], [5.647, 6.729, 4.468], [1.395, 3.978, 10.535], [14.536, 13.032, 11.704], [1.826, 7.695, 3.686], [13.486, 9.314, 13.683], [11.515, 6.658, 0.143], [4.572, 8.421, 13.396], [14.474, 1.849, 7.243], [13.254, 1.687, 10.749], [8.684, 5.211, 13.369], [7.243, 7.051, 0.967], [13.53, 4.907, 2.542], [2.757, 10.489, 11.11], [7.22, 2.039, 14.466], [0.977, 6.239, 14.348], [7.937, 13.409, 12.309], [12.973, 13.328, 5.976], [4.485, 4.662, 14.222], [10.816, 3.25, 8.198], [5.759, 3.316, 3.139], [9.42, 1.835, 11.507], [12.408, 9.585, 7.733], [6.979, 10.668, 5.415], [3.444, 1.105, 4.93], [8.818, 8.87, 7.802]], "Te": [[12.252, 0.076, 0.641], [9.437, 4.056, 2.119], [3.482, 9.644, 6.517], [12.088, 1.92, 4.238], [10.272, 10.727, 0.334], [0.778, 7.371, 9.778], [7.06, 7.34, 10.634], [1.801, 11.569, 0.102], [8.337, 1.767, 5.653], [1.315, 11.777, 3.829], [9.996, 12.978, 3.624], [9.631, 7.239, 4.498], [5.905, 13.904, 3.221], [5.103, 13.449, 7.272], [2.486, 0.238, 9.712], [12.631, 9.492, 3.513], [4.613, 10.076, 2.359], [5.189, 3.289, 11.236], [9.7, 12.566, 7.852], [2.752, 4.937, 6.732], [1.001, 11.688, 8.082], [5.249, 11.984, 14.324], [12.186, 4.883, 11.465], [13.297, 5.636, 6.355]]}}, "run_times": ["melt and quench on a learned NEP in LAMMPS, and an anneal on PET-MAD-S 1.6, 6 runs (96 to 104 atoms): 826 to 1,225 s each on 4 vCPUs (AMD EPYC).", "r²SCAN+rVV10 relaxation in VASP, 6 runs (96 to 104 atoms): 525 to 1,118 s each on 16 vCPUs (AMD EPYC, Intel Xeon).", "r²SCAN response to a field in VASP, 3 runs (96 to 104 atoms): 1,480 to 2,578 s each on 16 vCPUs (AMD EPYC).", "r²SCAN+rVV10 force constants in VASP, 3 runs (96 to 104 atoms): 524 to 626 s each on 16 vCPUs (AMD EPYC, Intel Xeon).", "r²SCAN+rVV10 elastic constants in VASP, 6 runs (96 to 104 atoms): 672 to 1,793 s each on 16 vCPUs (AMD EPYC, Intel Xeon).", "HSE06 levels in VASP, 4 runs (96 to 104 atoms): 167 to 242 s each on 16 vCPUs (AMD EPYC, Intel Xeon).", "r²SCAN optical spectrum in VASP, 4 runs (96 to 104 atoms): 423 to 931 s each on 16 vCPUs (AMD EPYC, Intel Xeon).", "r²SCAN response to a field in VASP, with no result: 87 s on 16 vCPUs (AMD EPYC)."]}